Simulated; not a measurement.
{"formula": "BaPdAu11", "space_group": "C2/m", "property": "relaxed structure and formation energy", "method": {"name": "r²SCAN", "program": "dft", "known_error": "On alloys and other crystals with few anions or none in our tests, it missed measured formation enthalpies by 0.05 eV per atom and volumes by 1.5% on average. Its competing phases and elements may have used any of our builds. Put on one zero, their energies agreed within 0.13 meV per atom in nine of ten, but about one magnetic run in fifty ended in another state."}, "notes": ["A learned potential took the relaxation's first steps, and DFT finished it. No distortion of lower symmetry was looked for, except any that an order of spins or orbitals brings, so the crystal may be unstable against one.", "The values with spin–orbit coupling rest on a further run, with no atom moved. All the others leave it out.", "The hull is built from a list of measured and predicted phases of these elements, in the same method. Most of those were relaxed by a learned potential and then loosely by DFT, which in a few left the potential's cell as it was.", "In our tests the cohesive energies of 22 transition metals missed by 0.4 eV per atom on average, and a compound carries its elements' errors in proportion.", "The states at the Fermi level are averaged over about 0.1 eV.", "A label such as Au1 counts that element's sites, in the structure's order.", "The formation energy is relative to bcc Ba, fcc Pd (ferromagnetic in r²SCAN, unlike the real metal; the moments lower that metal by about 10 meV per Pd atom) and fcc Au.", "Our list of phases has no other structure of this formula, so none was compared."], "structure": {"cell": {"a": 5.706, "b": 13.435, "c": 7.137, "beta": 112}, "sites": [["Ba", "2a", 0, 0, 0], ["Pd", "2c", 0, 0, 0.5], ["Au", "2d", 0, 0.5, 0.5], ["Au", "4e", 0.25, 0.25, 0], ["Au", "8j", 0.1093, 0.3904, 0.2211], ["Au", "8j", 0.1515, 0.174, 0.3557]], "relaxed_in": "r²SCAN", "before_relaxation": {"source": "a calculated one from the Alexandria database", "space_group": "C2/m", "cell": {"a": 5.66, "b": 13.468, "c": 7.337, "beta": 110.89}, "sites": [["Ba", "2a", 0, 0, 0], ["Pd", "2c", 0, 0, 0.5], ["Au", "2d", 0, 0.5, 0.5], ["Au", "4e", 0.25, 0.25, 0], ["Au", "8j", 0.1096, 0.39, 0.2231], ["Au", "8j", 0.153, 0.1752, 0.3549]]}}, "values": {"formation_energy_eV_per_atom": -0.245, "energy_above_hull_meV_per_atom": 11, "cohesive_energy_eV_per_atom": 3.61, "band_gap_eV": 0.0, "states_at_fermi_level_per_eV_per_atom": 0.28, "unenhanced_sommerfeld_coefficient_mJ_per_K2_per_mol_of_atoms": 0.66, "density_g_per_cm3": 15.78, "volume_Å3_per_atom": 19.51, "magnetic_order": "none", "formation_energy_with_spin_orbit_eV_per_atom": -0.24, "band_gap_with_spin_orbit_eV": 0.0, "states_at_fermi_level_with_spin_orbit_per_eV_per_atom": 0.29, "dimensions_of_bonding": 3, "is_polar": false, "nearest_neighbours_Å": {"Au–Au": 2.73, "Pd–Au": 2.79, "Ba–Au": 3.32}, "neighbours": {"Ba": "18 Au at 3.32 to 3.65 Å and 2 Pd at 3.57 Å", "Pd": "10 Au (4 at 2.79, 4 at 2.82 and 2 at 2.85 Å) and 2 Ba at 3.57 Å [icosahedron]", "Au1": "8 Au (4 at 2.73 and 4 at 2.99 Å), 2 Pd at 2.85 Å and 2 Ba at 3.64 Å [icosahedron]", "Au2": "10 Au at 2.76 to 2.98 Å and 2 Ba at 3.65 Å [icosahedron]", "Au3": "9 Au at 2.73 to 3.22 Å, 1 Pd at 2.79 Å and 2 Ba at 3.50 and 3.55 Å [distorted icosahedron]", "Au4": "11 Au at 2.82 to 3.51 Å, 1 Pd at 2.82 Å and 1 Ba at 3.32 Å"}, "lowest_mixture_of_other_formulas": [{"formula": "Ba2Au17", "space_group": "R-3m", "share_of_atoms": 0.696, "formation_energy_eV_per_atom": -0.313, "structure_is_from": "Alexandria"}, {"formula": "Pd3Au8", "space_group": "C2/m", "share_of_atoms": 0.282, "formation_energy_eV_per_atom": -0.099, "structure_is_from": "Alexandria"}, {"formula": "BaAu5", "space_group": "P6/mmm", "share_of_atoms": 0.022, "formation_energy_eV_per_atom": -0.486, "structure_is_from": "the Materials Project"}], "energy_above_that_mixture_meV_per_atom": 11}, "notes_on_the_results": {"notes": ["The relaxed crystal is itself among the listed phases, one from Alexandria.", "No lower state came from starting with parallel spins."]}, "run_times": {"relaxation_and_ground_state": ["The learned potential PET-MAD, first guess at the structure, which DFT may not use (13 atoms): 17 s on 4 vCPUs (Intel Xeon).", "r²SCAN single point, 2 runs (13 atoms): 18 s (144 k-points, light settings) and 22 s (40 k-points, spin-polarised) on 4 vCPUs (AMD EPYC).", "r²SCAN single point, 3 runs (13 atoms): from 11 s (144 k-points, spin-polarised, light settings) to 15 s (420 k-points) on 16 vCPUs (AMD EPYC), summing to 39 s.", "r²SCAN relaxation (13 atoms, 192 k-points, 6 steps): 22 s on 16 vCPUs (AMD EPYC).", "r²SCAN single point with band energies (13 atoms, 240 k-points, bands at 294 k-points): 24 s on 16 vCPUs (AMD EPYC).", "r²SCAN single point with density of states (13 atoms, 80 k-points, 640-point k-mesh for the density of states): 23 s on 16 vCPUs (AMD EPYC).", "r²SCAN+SOC single point with density of states (13 atoms, 80 k-points, 640-point k-mesh for the density of states): 70 s on 16 vCPUs (AMD EPYC).", "Together these used 51 vCPU-minutes."]}}